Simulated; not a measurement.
{"step": "TiCpCl3* → Ti(cyclo[CCHCHCHCH])Cl3* + H*", "covered_by": "I*, 7 in the cell, or 5.1 a nm²", "abbreviations": {"Cp": "cyclopentadienyl, C5H5"}, "face": "C54-TiSi₂(111)", "about": "Part of a network of reactions for the thermal atomic layer deposition of TiSi2 on itself. The slab was cut from the crystal at rev-vdW-DF2's lattice (a = 4.805, b = 8.267, c = 8.541 Å), and is 6.9 Å thick, with its lowest 42% of atoms held and Si outermost. In rev-vdW-DF2 it had the lowest surface energy of 26 endings of 9 low-index faces that aren't polar, each in its smallest cell, at chemical potentials midway between those of the film's equilibria with its two neighbouring solids. In rev-vdW-DF2's tests of this slab with Cl, CO and an adatom, a finer k-mesh than the energies' moved an energy of adsorption by up to 0.01 eV (1.1%), a wider cell (where the site was the same) by 0.006 eV (0.5%), and more held layers by 0.04 eV (3.5%), where the percentages are of those energies' mean size. The film is taken to be this form of the crystal, though it may grow in another, or be amorphous.", "method": "Plane-wave PAW DFT in our DFT code. rev-vdW-DF2 made the structures and vibrations, from starts that learned potentials proposed, and r²SCAN+rVV10, optB88-vdW and RPBE are single points on those structures. optB88-vdW is close kin to rev-vdW-DF2, so their agreement shows little. RPBE has no dispersion, so it binds large fragments too weakly, to the slab and to each other. A star marks what is adsorbed. Energies are electronic, with no zero-point energy unless they say so. PET-MAD ran with D3 dispersion. The slab is Ti24Si48, with its lowest 30 atoms held, in a cell of 1.36 nm² by 27.5 Å, with a dipole correction. Its k-mesh is 2×2 shifted for structures and 3×3 for energies, which are extrapolated from a Gaussian smearing of 0.2 eV. Each energy had a search for lower electronic states. rev-vdW-DF2's also tested for a magnet, and the other methods have spin only where it found one. In a bond or a structure the slab's atoms are marked (s) and the layer's (l), and z is from the slab's highest atom under the layer alone. Atoms count as bonded within 1.22 times the sum of their covalent radii plus 0.1 Å, and hollows of different stacking aren't told apart. Wavenumbers are with the slab held still, so by the reduced mass the stretch of a bond to one of its atoms is too low, by up to about half where that atom is much the lighter. The layer is held still too, so the stretch of a heavy atom's bond to one of its light atoms can be several times too low. The layer's copies are spectators, and whatever the equation names is added to them. Every structure has that same count, which stay whole on the slab but are arranged anew, and its energy is taken against the layer alone, as its own search arranged it, which needn't be the lowest way. What is added can squeeze the spectators into the rest of a small cell, which can cost more than on a wide face at this coverage. Only a metal atom that is added, bare or in a complex, may bond to spectators, and not if one of its ligands is their like. Any other bond to one counts as another species, and so as another step. Whether such a layer would form, or last at a process's temperature, isn't tested here. Each reactant and product is at its lowest found, in a cell of its own with the whole layer. But TiCpCl3* was sought by landing the free molecule, so a lower form may lie behind a barrier. A path may pass through such a form, and the values still count from the given one.", "the_layer_alone_in_rev-vdW-DF2": {"copies_by_their_bonds": {"I to 1 Si and 1 Ti": 6, "I to 1 Si": 1}}, "search": "The learned potential PET-MAD began 18 scans and 40 guesses with the bonds half made, tried tops in 112 further arrangements of the spectators, and refined the lowest. DFT tried 3 of its lowest paths, and a lower one may exist. Moves between sites, of the spectators too, are taken to be faster than the step.", "known_errors": ["Against 15 barriers of small molecules on Ru, Rh, Ir and NiAl, derived from measurements (three are those of functionals that match molecular beams, one of them RPBE), the mean absolute error was 0.41 eV (46% of the mean size) in rev-vdW-DF2, 0.50 (55%) in r²SCAN+rVV10, 0.35 (39%) in optB88-vdW and 0.16 (18%) in RPBE. On average rev-vdW-DF2 put the 7 from the gas 0.56 eV (77%) too low, the 5 splittings on the surface 0.29 eV (31%) too low and the 3 recombinations 0.28 eV (22%) too high. In rev-vdW-DF2, 29 differences between them of over 0.2 eV (0.87 on average) were 58% off, and 86% had the right sign. So rev-vdW-DF2 missed our pass mark (0.2 eV and 25%, with differences under 50% off and 85% right in sign). RPBE met it. Trends between faces are barely tested. No measured case had a halogen, a precursor or a large ligand, or was on Mo or a silicide.", "In all 26 whole reactions that were checked against tabulated enthalpies (of metal halides, carbonyls and RuO₄), all four methods put the way from the gaseous precursor to the film too far uphill, by a mean 1.6 to 1.9 eV a molecule (47% to 57% of the mean size). Their spread doesn't show this error, and how it's shared among the steps is unknown.", "That check is of clean faces. Among spectators only two values were checked, water's binding among O on Ru and CO's barrier to burning among O on Rh (with 0.44 of a layer, against the measured 0.5), and the mean absolute error was 0.18 eV (20% of the mean size) in rev-vdW-DF2, 0.33 (37%) in r²SCAN+rVV10, 0.18 (21%) in optB88-vdW and 0.27 (30%) in RPBE. These are too few for a pass.", "A lower arrangement may exist. A fragment that is no step's reactant has seldom had such a start.", "Of 161 random states and tops on covered faces, a search twice as long from another seed found one lower by over 0.1 eV for 29 (18%), by 1.12 eV at most, and only a higher one for 25. It found one for 1 of the 2 that had none.", "In 14 random cases with no spin in the narrower cells, VASP's r²SCAN+rVV10 gave the saddles' heights over their two ends within 0.008 eV of this program's on average (1.0% of their mean size), and 0.04 eV at worst."], "outcome": "The top is a saddle that was converged on DFT's forces, with a negative curvature along its mode. DFT relaxations from its two sides gave the structures before and after it. Those could stop at 0.05 eV/Å, so either may be a shelf and no true minimum.", "top_above_the_reactants_eV": {"covered": {"rev-vdW-DF2": 1.61, "r²SCAN+rVV10": 1.83, "optB88-vdW": 1.72, "RPBE": 2.66, "range": "1.05 eV, 54% of their mean size (0.22 eV without RPBE)"}, "clean": {"rev-vdW-DF2": 0.96, "r²SCAN+rVV10": 1.02, "optB88-vdW": 1.05, "RPBE": 1.36}}, "top_above_the_free_molecule_eV": {"covered": {"rev-vdW-DF2": 1.03, "r²SCAN+rVV10": 1.21, "optB88-vdW": 0.96, "RPBE": 3.15, "range": "2.19 eV, 138% of their mean size (0.25 eV without RPBE)", "signs": "agree"}, "clean": {"rev-vdW-DF2": 0.36, "r²SCAN+rVV10": 0.43, "optB88-vdW": 0.33, "RPBE": 1.73}}, "rise_of_the_top_from_the_clean_face_eV": {"rev-vdW-DF2": 0.67, "r²SCAN+rVV10": 0.78, "optB88-vdW": 0.63, "RPBE": 1.42, "range": "0.79 eV, 90% of their mean size (0.15 eV without RPBE)", "signs": "agree"}, "rates": {"about": "By transition-state theory, at kT/h over the highest in free energy of the top and the two sides, with no tunnelling, diffusion or count of equivalent paths. Where two fragments meet, a constant is per site, and is to be multiplied by both coverages. The adsorbate's atoms vibrate harmonically on a rigid slab, with imaginary modes and those under 50 cm⁻¹ raised to that, which understates the entropy of what is loosely bound. They leave out the layer's own vibrations and the entropy of its arrangements. The products apart have no energy here, so no rise to them is counted.", "°C": [200, 300, 400], "forward": {"rev-vdW-DF2_zero_point_change_to_the_top_eV": -0.19, "rev-vdW-DF2_prefactor_over_the_top_at_300_°C_per_s": "6.3e+11", "log10_rate_constant_per_s": {"rev-vdW-DF2": [-3.4, -0.7, 1.2], "r²SCAN+rVV10": [-5.8, -2.7, -0.5], "optB88-vdW": [-4.5, -1.6, 0.4], "RPBE": [-14.6, -9.9, -6.7], "range": [11.2, 9.2, 7.9], "range_without_RPBE": [2.4, 2.0, 1.7]}}, "from_the_gas": {"about": "Of an ideal gas that is trapped at every collision, and then either leaves or takes this step, on 15 sites a nm². It assumes a free way to where the path begins, which may be a ready hole in the layer, so the real chance may be orders of magnitude lower.", "collisions_per_site_and_s_at_10_Pa": [5500.0, 5000.0, 4600.0], "log10_chance_per_collision_if_the_way_in_is_free": {"rev-vdW-DF2": [-15.1, -13.3, -12.0], "r²SCAN+rVV10": [-17.1, -14.9, -13.4], "optB88-vdW": [-14.4, -12.7, -11.5], "RPBE": [-37.7, -31.9, -27.8], "range": [23.3, 19.2, 16.3], "range_without_RPBE": [2.7, 2.2, 1.9]}}}, "in_rev-vdW-DF2": {"apart": {"TiCpCl3*": "no bond to the slab"}, "along_the_path": {"before": {"eV_against_the_top_on_the_structures_mesh": -0.01, "parting_C6–H7_Å": 1.19, "bonded": "C to 1 Si; Cl to 1 Ti"}, "top": {"eV_against_the_top_on_the_structures_mesh": 0.0, "parting_C6–H7_Å": 1.28, "bonded": "C to 1 Si; Cl to 1 Ti"}, "after": {"eV_against_the_top_on_the_structures_mesh": -0.99, "parting_C6–H7_Å": 2.6, "bonded": "C to 1 Si; H to 1 Si and 1 Ti; Cl to 1 Ti"}}, "at_the_top": {"bonds_to_the_slab_Å": {"C6–Si(s)": [1.96], "Cl14–Ti(s)": [2.85]}, "own_bonds_Å": {"Ti1–C2": 2.33, "Ti1–C4": 2.4, "C2–C4": 1.41, "Ti1–C6": 2.6, "C4–C6": 1.47, "C6–H7": 1.28, "Ti1–C8": 2.38, "C6–C8": 1.46, "Ti1–C10": 2.3, "C2–C10": 1.43, "C8–C10": 1.41, "Ti1–Cl12": 2.22, "Ti1–Cl13": 2.23, "Ti1–Cl14": 2.29}, "bader_charge_e": -0.81, "bader_charges_e": {"Ti1": 1.79, "C2": -0.12, "C4": -0.15, "C6": -0.64, "C8": -0.14, "C10": -0.14, "Cl12": -0.53, "Cl13": -0.54, "Cl14": -0.62}, "work_function_eV": {"the_layer_alone": 4.95, "with_it": 5.0}, "wavenumbers_cm-1": "182i 42 46 53 60 86 103 126 131 145 176 206 234 274 306 369 386 417 436 571 654 766 796 824 843 865 874 904 977 1038 1053 1088 1151 1187 1259 1359 1388 1405 3118 3130 3148 3157", "to_the_nearest_spectators_Å": ["H5–I(l) 2.89", "H9–I(l) 2.96", "H7–I(l) 3.51"], "structure_Å": "Ti1 0.00 0.00 3.45; C2 0.38 -2.30 3.45; H3 1.19 -2.66 4.08; C4 0.49 -1.92 2.10; H5 1.41 -1.94 1.51; C6 -0.83 -1.59 1.56; H7 -1.20 -2.48 0.73; C8 -1.68 -1.54 2.75; H9 -2.71 -1.22 2.77; C10 -0.96 -2.04 3.86; H11 -1.36 -2.17 4.86; Cl12 1.62 0.19 4.95; Cl13 -1.65 1.22 4.30; Cl14 0.64 1.20 1.60; Si(s) -1.02 -0.68 -0.17; Ti(s) 0.56 1.14 -1.25; I(l) 3.80 -3.57 1.51; I(l) -4.35 -2.61 0.73; I(l) -2.23 -5.51 2.18"}}, "notes": ["In RPBE the reactant lies above the free molecule at this structure, so barriers and rates from that state mean little there."], "notes_on_the_results": {"doubts": ["The top, with the layer, moves an atom of the slab by about 1.11 Å, so it doesn't simply lie on the face as that was cut."]}, "run_times": ["a search for a fragment's layers with the learned potential PET-MAD (90 atoms): 1,979 s on 16 vCPUs (AMD EPYC).", "anneals by molecular dynamics, and relaxations with a learned potential, and not DFT (79 atoms): 85 s on one shared H100.", "relaxations with a learned potential, and not DFT (79 atoms): 1 s on one shared H100.", "rev-vdW-DF2 relaxation of a slab in our DFT code, 5 runs (79 atoms): 54 to 131 s each on 16 vCPUs (AMD EPYC).", "rev-vdW-DF2 single point on a slab in our DFT code, with a search for lower electronic states, 4 runs (79 to 93 atoms): 38 to 243 s each on 16 vCPUs (AMD EPYC).", "a search for a fragment's poses with the learned potential PET-MAD (86 atoms): 881 s on 16 vCPUs (AMD EPYC).", "a search for a step's saddles with the learned potential PET-MAD, 2 runs (86 to 93 atoms): 2,358 to 3,128 s each on 16 vCPUs (AMD EPYC, Intel Xeon).", "a search for a fragment's poses among spectators with the learned potential PET-MAD (93 atoms): 770 s on 16 vCPUs (Intel Xeon).", "rev-vdW-DF2 search for a saddle and its ends in our DFT code, with the learned potential PET-MAD choosing the steps (93 atoms): 1,472 s on 16 vCPUs (AMD EPYC).", "r²SCAN+rVV10 single point on a slab in our DFT code, with a search for lower electronic states, 2 runs (79 to 93 atoms): 157 to 177 s each on 16 vCPUs (AMD EPYC).", "optB88-vdW single point on a slab in our DFT code, with a search for lower electronic states, 2 runs (79 to 93 atoms): 47 to 61 s each on 16 vCPUs (AMD EPYC).", "RPBE single point on a slab in our DFT code, with a search for lower electronic states, 2 runs (79 to 93 atoms): 50 to 82 s each on 16 vCPUs (AMD EPYC, Intel Xeon).", "rev-vdW-DF2 force constants of an adsorbate by finite differences in our DFT code, 3 runs (93 atoms): 578 to 989 s each on 16 vCPUs (AMD EPYC)."]}